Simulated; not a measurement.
{"formula": "TaBO4", "space_group": "I4_1/amd", "property": "infrared spectrum", "method": {"name": "r²SCAN, from the harmonic vibrations at Γ and the Born charges", "program": "dft", "known_error": "In our tests of r²SCAN on 200 measured infrared and Raman lines of 41 crystals, half of the frequencies were within 1.6% and nine in ten within 7%, soft ones worst, but no intensity was compared with a measurement."}, "notes": ["By symmetry, the optical modes are 2A1g + 4B1g + B2g + 5Eg, seen in Raman spectra alone; 3A2u + 4Eu, seen in infrared spectra alone; and A1u + A2g + B1u + 2B2u, seen in neither.", "The lines are at their harmonic, transverse frequencies. Stability away from Γ wasn't calculated. Only some are described one by one, mostly the strongest. Intensities are areas, averaged over directions and for a mole of the formula as it's written. A relative one has the largest as 100, and is null where symmetry forbids the line. Brackets give the direction of the field that is absorbed. Only the main shares of the kinetic energy are given.", "The values leave out spin–orbit coupling.", "The remaining notes are on the crystal's structure and ground state.", "In a wide-gap oxide of Ti, V, Nb, Ta, Mo or W, the gap in r²SCAN is typically 0 to 15% below the measured edge of absorption, by our tests."], "values": {"infrared_active_lines": 7, "strongest_line_cm-1": 830, "its_intensity_km_per_mol": 3198, "total_intensity_km_per_mol": 7988, "highest_polar_longitudinal_frequency_cm-1": 1164, "lines": [{"frequency_cm-1": 162, "symmetry": "B1u", "relative_intensity": null, "raman_active": false, "kinetic_energy": "O 100%", "motion": "turns BO₄ groups"}, {"frequency_cm-1": 293, "symmetry": "Eu (⊥ c)", "relative_intensity": 44, "raman_active": false, "kinetic_energy": "O 67%, Ta 28%", "motion": "shifts BO₄ groups"}, {"frequency_cm-1": 428, "symmetry": "A2u (∥ c)", "relative_intensity": 29, "raman_active": false, "kinetic_energy": "O 71%, Ta 27%", "motion": "shifts BO₄ groups"}, {"frequency_cm-1": 504, "symmetry": "Eu (⊥ c)", "relative_intensity": 9, "raman_active": false, "kinetic_energy": "O 97%", "motion": "turns BO₄ groups"}, {"frequency_cm-1": 584, "symmetry": "Eu (⊥ c)", "relative_intensity": 6, "raman_active": false, "kinetic_energy": "O 91%", "motion": "bends BO₄ groups"}, {"frequency_cm-1": 759, "symmetry": "A2u (∥ c)", "relative_intensity": 2, "raman_active": false, "kinetic_energy": "O 88%", "motion": "bends BO₄ groups"}, {"frequency_cm-1": 830, "symmetry": "Eu (⊥ c)", "relative_intensity": 100, "raman_active": false, "kinetic_energy": "B 81%, O 19%", "motion": "stretches B–O antisymmetrically"}, {"frequency_cm-1": 950, "symmetry": "A2u (∥ c)", "relative_intensity": 59, "raman_active": false, "kinetic_energy": "B 83%, O 16%", "motion": "stretches B–O antisymmetrically"}, {"frequency_cm-1": 1004, "symmetry": "A1g", "relative_intensity": null, "raman_active": true, "kinetic_energy": "O 100%", "motion": "stretches B–O symmetrically"}], "all_absorbing_lines_cm-1": [293, 428, 504, 584, 759, 830, 950], "their_relative_intensities": [44, 29, 9, 6, 2, 100, 59]}, "structure": {"origin_choice": 2, "cell": {"a": 6.223, "c": 5.481}, "sites": [["Ta", "4a", 0, 0.75, 0.125], ["B", "4b", 0, 0.25, 0.375], ["O", "16h", 0, 0.0715, 0.1997]], "relaxed_in": "r²SCAN", "starting_structure": "a measured one from the Crystallography Open Database"}, "ground_state": {"method": "r²SCAN", "program": "dft", "energy_above_hull_meV_per_atom": 0, "magnetic_order": "none"}, "notes_on_the_results": {"notes": ["The Born charges, as means over directions and each element's atoms, are 6.12 for Ta, 3.11 for B and −2.31 for O."]}, "run_times": {"this_property": ["r²SCAN DFPT Γ-point phonons, permittivity and Born charges with their ground state (12 atoms, 5×5×5 k-mesh): 76 s on 16 vCPUs (AMD EPYC)."]}}